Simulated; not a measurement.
{"formula": "PbGa2UCl8", "space_group": "P2/m", "property": "electric field gradients and quadrupole couplings", "method": {"name": "r²SCAN+rVV10", "program": "dft", "known_error": "In our tests on 74 crystals, none a known magnet or with a U, 83 quadrupole couplings lay typically 10% from the measured ones, but small ones can be far off, and in four salts with nearly degenerate d orbitals Fe's Mössbauer splittings were mostly 1.6 to 3 times too large."}, "notes": ["The gradients are for atoms at rest. Vzz is the tensor's principal value of largest size. A coupling is the size of eQVzz/h, for the isotope's tabulated quadrupole moment Q (Stone, IAEA, INDC(NDS)-0833, 2021). A site's number counts its element's sites in the structure's order.", "Spin–orbit coupling is left out, which can move the gradients at and beside Pb and U. In our tests it moved some heavy elements' by next to nothing, and Bi's in Bi₂Se₃ by over half.", "We haven't compared a gradient at Pb with measurement, so the known error doesn't cover it.", "The gradients are those of the magnetic state, whose order, uneven filling of the orbitals or slight distortion can give a site a gradient or an asymmetry that the structure's symmetry forbids. Where it makes a site's atoms differ, the largest is given. An NQR line leaves out the hyperfine field of that order, which would split it.", "The remaining notes are on the crystal's structure and ground state.", "A partly filled 5f shell has several states in r²SCAN, and a calculation can end in one that is up to 0.1 eV per atom above the lowest, with another gap and another ranking of the magnetic orders. In our tests against measurement, r²SCAN bound uranium's fluorides and chlorides too strongly, by 0.06 to 0.24 eV per atom, and most at its highest valences.", "The ground state's moments on uranium are the spins alone, without the orbital moments that spin–orbit coupling brings. The real moments on uranium, and their order, may be quite different, or they may vanish.", "r²SCAN puts the filled 5f levels of uranium too high and the empty ones too low, so the real gap may be much wider than r²SCAN's, as it was by 1.5 to 2 eV in our tests of three dioxides.", "With spin–orbit coupling a gap in r²SCAN+rVV10 is usually too narrow, so it needn't be nearer the real one than the gap without.", "r²SCAN+rVV10 can choose the wrong magnetic order, or give one to a crystal that really has none."], "caution": "Some of these results are doubtful; see the notes after them.", "structure": {"cell": {"a": 6.919, "b": 8.596, "c": 6.185, "beta": 94.67}, "sites": [["Pb", "1a", 0, 0, 0], ["Ga", "2l", 0.5, 0.2332, 0.5], ["U", "1b", 0, 0.5, 0], ["Cl", "2m", 0.2459, 0, 0.3937], ["Cl", "2n", 0.2061, 0.5, 0.3625], ["Cl", "4o", 0.2299, 0.2688, 0.8823]], "relaxed_in": "r²SCAN+rVV10", "starting_structure": "a calculated one from the Alexandria database"}, "values": {"sites": {"Pb": {"Vzz_1e21_V_per_m2": 14.2, "asymmetry": 0.93}, "Ga": {"Vzz_1e21_V_per_m2": 4.31, "asymmetry": 0.48, "isotope": "69Ga", "quadrupole_coupling_size_MHz": 17.8, "highest_NQR_line_MHz": 9.25}, "U": {"Vzz_1e21_V_per_m2": null}, "Cl1": {"Vzz_1e21_V_per_m2": 5.51, "asymmetry": 0.85, "Vzz_axis": "at 52° to its shortest bond (to Ga)", "isotope": "35Cl", "quadrupole_coupling_size_MHz": 10.9, "highest_NQR_line_MHz": 6.06}, "Cl2": {"Vzz_1e21_V_per_m2": 3.53, "asymmetry": 0.75, "Vzz_axis": "towards a neighbouring U", "isotope": "35Cl", "quadrupole_coupling_size_MHz": 6.98, "highest_NQR_line_MHz": 3.81}, "Cl3": {"Vzz_1e21_V_per_m2": -5.98, "asymmetry": 0.19, "Vzz_axis": "at 85° to its shortest bond (to U)", "isotope": "35Cl", "quadrupole_coupling_size_MHz": 11.8, "highest_NQR_line_MHz": 5.94}}}, "ground_state": {"method": "r²SCAN+rVV10", "program": "dft", "energy_above_hull_meV_per_atom": 140, "magnetic_order": "ferromagnetic", "kind_of_order_is_decided_in_this_method": false}, "notes_on_the_results": {"notes": ["In 10²¹ V/m², Vzz comes out as −10.1 (asymmetry 0.47) at U. That isn't given as a value, since the f shell may be partly filled, and this calculation can't be relied on for which of its orbitals are filled.", "By Löwdin's projections, Cl1's p orbital along the axis of Vzz holds 1.73 electrons, and the two across it 1.85 each on average; Cl2's p orbital along the axis of Vzz holds 1.69 electrons, and the two across it 1.80 each on average; Cl3's p orbital along the axis of Vzz holds 1.87 electrons, and the two across it 1.75 each on average. These counts move charge from anions to cations, so they compare only between sites with like neighbours, and to about 0.03 electron. In our tests an imbalance of under 0.2 electron followed the gradient poorly.", "Where the asymmetry is near 1, Vzz's sign and axis say little.", "The remaining notes are on the crystal's structure and ground state.", "The crystal's relaxation moved far from the starting structure.", "The magnetic order is undecided, since the lowest states are too close to rank with confidence.", "The magnetic order is in doubt, since the runs that ranked the orders may have filled the orbitals differently."]}, "run_times": {"this_property": ["r²SCAN+rVV10 single point with electric field gradients (12 atoms, 96 k-points, spin-polarised): 76 s on 16 vCPUs (Intel Xeon).", "r²SCAN+rVV10 single point (12 atoms, 96 k-points, spin-polarised): 68 s on 16 vCPUs (Intel Xeon).", "Together these used 38 vCPU-minutes."]}}